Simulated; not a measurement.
{"formula": "FeWO4", "space_group": "P2/c", "property": "a magnetic insulator's quasiparticle gap, and each spin's band edges", "method": {"name": "spin-polarised G₀W₀, starting from the crystal as relaxed in r²SCAN+U (U = 2.5 eV on Fe and 3 eV on W)", "program": "VASP 6.6.1; our DFT code", "settings": {"start": "r²SCAN+U"}, "as_run": ["The shifts are those of like states in self-consistent r²SCAN+U, at the edges' k-points and others near them in energy. That run has a U of 4 eV, starts from the collinear filling of the d orbitals, and tries no other."], "by_quantity": ["band gap, least direct gap: G₀W₀ from r²SCAN+U", "band gap: G₀W₀ from r²SCAN+U with spin–orbit coupling"], "spin_orbit_shift_from": {"band gap": "r²SCAN+U"}, "in_general": "One step of many-body perturbation theory corrects each spin's band edges, in the ground state's magnetic order. Multiplets and phonons are left out, as is spin–orbit coupling unless named. Against 15 magnets' measured, mostly optical gaps, G₀W₀ from r²SCAN missed by 0.35 eV on average. From HSE06 it was near for Mn²⁺, and otherwise 0.8–1.8 eV too wide. In one more, nearly gapless in r²SCAN, both were far too narrow. VASP calculates every self-energy. Our own scripts extrapolate its results in mesh and basis, carry the basis's effect from state to state by a fit, interpolate between k-points, and add spin–orbit shifts from r²SCAN+U, or else PBEsol+U.", "caveats": ["In tests on several magnets, a second GW code with other pseudopotentials gave gaps up to 0.6 eV wider or narrower, which the stated numerical error doesn't cover.", "Iron's U was chosen here to suit measured enthalpies, one measured voltage and the measured band gap of Fe₂O₃."]}, "caution": "Some of these results are doubtful; see the notes after them.", "values": {"band_gap_by_G₀W₀_from_r²SCAN+U_in_eV": 1.66, "least_direct_gap_within_one_spin_by_G₀W₀_from_r²SCAN+U_in_eV": 1.69, "splitting_of_the_conduction_edge_between_the_spins_by_G₀W₀_from_r²SCAN+U_in_eV": 0, "splitting_of_the_valence_edge_between_the_spins_by_G₀W₀_from_r²SCAN+U_in_eV": 0, "edges_in_opposite_spins_by_G₀W₀_from_r²SCAN+U": false, "band_gap_of_the_r²SCAN+U_run_from_which_G₀W₀_starts_in_eV": 1.5, "margin_from_the_conduction_edge_up_to_the_lowest_empty_d_level_by_G₀W₀_from_r²SCAN+U_in_eV": 0, "band_gap_by_G₀W₀_from_r²SCAN+U_with_spin–orbit_coupling_in_eV": 1.63, "splitting_of_the_conduction_edge_between_the_spins_by_G₀W₀_from_r²SCAN+U_with_spin–orbit_coupling_in_eV": 0, "margin_from_the_conduction_edge_up_to_the_lowest_empty_d_level_by_G₀W₀_from_r²SCAN+U_with_spin–orbit_coupling_in_eV": 0}, "structure": {"cell": {"a": 4.763, "b": 5.686, "c": 4.995, "beta": 90.16}, "sites": [["Fe", "2e", 0, 0.1719, 0.25], ["W", "2f", 0.5, 0.68, 0.25], ["O", "4g", 0.2456, 0.1247, 0.6069], ["O", "4g", 0.2888, 0.3911, 0.0652]], "relaxed_in": "r²SCAN+U (U = 2.5 eV on Fe and 3 eV on W)", "starting_structure": "a measured one from the Crystallography Open Database"}, "notes_on_the_results": {"notes": ["G₀W₀ from r²SCAN+U, by VASP, on its structure and magnetic order from r²SCAN+U, with the screening's full dependence on frequency and without spin–orbit coupling or phonons. The start has a U of 2.5 eV on Fe and 3 eV on W, on which the result depends. G₀W₀'s self-energy takes that term's place.", "Band gap by G₀W₀: 1.66 eV, indirect. The least direct gap is 1.69 eV. That is in the zone of the magnetic cell, which is twice as large as the crystal's primitive cell and folds its bands. Other k-points, in another valley or along a flat band, lie so near an edge in energy that whether the gap is direct is too close to tell.", "By their charge within the atoms' spheres, the states at the top are 85% Fe d, and those at the bottom 65% W d. In these runs r²SCAN+U's own gap is 1.50 eV. The electrons' permittivity ε∞, in the RPA on r²SCAN+U's orbitals, is 4.9 on the finest mesh. The quasiparticles' weights Z are 0.68 at the top and 0.77 at the bottom.", "Convergence: meshes of 8 and 12 k-points, with the screening and the empty bands cut off at 100 eV, put the two edge states 1.69 eV apart. Extrapolating the mesh changes that by 0.00 eV, and extrapolating the basis by −0.03 eV. These steps are numerical, and only their sum is G₀W₀'s gap. The basis's effect was found on a coarse mesh, in the chemical cell with parallel spins, with cutoffs of up to 390 eV, and carried to these states by a fit on their orbitals. The gap's numerical error is about ±0.16 eV, mostly from the basis.", "With spin–orbit coupling and the spins along c, the gap is 1.63 eV. The shifts are those of like states in self-consistent r²SCAN+U, at the edges' k-points and others near them in energy. That run has a U of 4 eV, starts from the collinear filling of the d orbitals, and tries no other."], "on_the_method": {"caveats": ["Its least direct gap is in the zone of its magnetic cell, which is larger than the crystal's primitive cell and folds its bands, so an indirect gap can appear direct.", "The gap's numerical error is about ±0.16 eV, mostly from the basis."], "uncertainty_of_the_calculation": {"band gap": "0.16 eV"}}}, "run_times": {"this_calculation": ["Our DFT code, r²SCAN+U single point with band energies (24 atoms, 150 k-points, bands at 4 k-points, spin-polarised): 38 s on 16 vCPUs (AMD EPYC)."]}}